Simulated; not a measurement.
{"formula": "LiVTe2", "space_group": "C2/m", "property": "plasma frequency and Fermi velocity", "method": {"name": "r²SCAN", "program": "The DFT code and BoltzTraP2 26.3.1", "known_error": "In our tests on 28 metals, its plasma frequencies missed the measured ones by 13% in the median and were mostly too high, most of all in the magnets Fe and FeSn, at 1.7 and 2.6 times the measured."}, "notes": ["BoltzTraP2 interpolated the bands from 580 irreducible k-points. The sums over the Fermi surface are at 300 K, without spin–orbit coupling. The plasma frequency is Drude's, unscreened. All electrons are taken to have one mean free path λ, which isn't calculated. Correlations that make electrons heavier are left out.", "These are the figures of the magnetic order that is given, and can change much with that order.", "The remaining notes are on the crystal's structure and ground state.", "r²SCAN can give a metal moments that are too large, or that the real one lacks, and can choose the wrong order."], "values": {"plasma_frequency_eV": 1.76, "rms_fermi_velocity_1e5_m_per_s": 2.98, "resistivity_times_mean_free_path_1e-16_ohm_m2": 52.3, "lowest_plasma_frequency_eV": 1.01, "highest_plasma_frequency_eV": 2.09, "resistivity_times_mean_free_path_along_best_axis_1e-16_ohm_m2": 37.1, "resistivity_times_mean_free_path_along_worst_axis_1e-16_ohm_m2": 132, "spin_polarisation_of_current_percent": 45}, "structure": {"cell": {"a": 7.21, "b": 3.856, "c": 6.752, "beta": 90.08}, "sites": [["Li", "2a", 0, 0, 0], ["V", "2c", 0, 0, 0.5], ["Te", "4i", 0.3249, 0, 0.7311]], "relaxed_in": "r²SCAN", "starting_structure": "a calculated one from the Alexandria database"}, "ground_state": {"method": "r²SCAN", "program": "dft", "energy_above_hull_meV_per_atom": 23, "magnetic_order": "ferromagnetic"}, "notes_on_the_results": {"notes": ["The plasma frequency is 2.09 eV along b, 1.98 at 15° from the normal to the bc plane and 1.01 at 15° from c, with a root mean square of 1.76.", "The resistivity times λ is 37.1 × 10⁻¹⁶ Ω m² at 17° from the normal to the bc plane, 43.9 along b and 132 at 17° from c, with a harmonic mean of 52.3.", "The mean plasma frequency is 1.50 eV for the majority spin and 0.93 eV for the minority spin, which add in squares. In these sums the two spins have 0.29 and 0.02 states per eV and atom, with root-mean-square velocities of 2.64 and 5.57 × 10⁵ m/s. With one relaxation time, the current's spin polarisation is 45%, in favour of the majority spin.", "The remaining notes are on the crystal's structure and ground state.", "The crystal's relaxation began in space group P-3m1 with 4 atoms in the primitive cell, and didn't keep that symmetry."]}, "run_times": {"this_property": ["r²SCAN single point with band energies, 3 runs (4 atoms, 2,160 k-points, spin-polarised): from 21 s (bands at 216 k-points) to 30 s (bands at 320 k-points) on 16 vCPUs (Intel Xeon), summing to 76 s.", "BoltzTraP2, band interpolation and Boltzmann transport, 2 runs (4 atoms, 7 bands): 3 s (216 irreducible k-points) and 4 s (580 irreducible k-points) on 4 vCPUs (AMD EPYC).", "Together these used 21 vCPU-minutes."]}}